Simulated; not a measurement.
{"material": "R-3m Bi₂Te₂S(0001) on Immm CsS(101)", "family": "junctions of semiconductors and insulators", "design": {"substrate": "CsS", "film": "Bi2Te2S", "fit": 1}, "method": "One abrupt interface between two stoichiometric slabs in vacuum, at 0 K, with the film strained to the substrate. Indices are on the axes of each space group's standard setting. Each crystal was relaxed beforehand in r²SCAN+rVV10 in VASP. The learned potential PET-MAD ranked its faces and endings, and with D3 chose the arrangement, and but for magnetic metals and some other magnets set the film's thinning and inner displacements and each slab's far face, which DFT holds as they are. r²SCAN+rVV10 in our DFT code (PAW, 480 eV, dipole correction) relaxed up to 6 Å on each side of the interface, and the same atoms of each slab alone, for up to three pairs of endings. The values are those of the pair with the highest work of separation less the cost of its two cuts, which is the potential's less what the bare slabs gain in DFT. Band edges are those of the unstrained bulk crystals in HSE06, plus any spin–orbit shift, lined up by the atoms' potentials in each slab's middle, and followed to the interface along any field there. The spin–orbit shifts of Bi₂Te₂S are HSE06's own, on that build. They're how far the whole zone's edges move, against the mean potential, when the coupling is turned on. The spin–orbit shifts of CsS are from r²SCAN in VASP.", "check_against_measurements": {"summary": "The valence offsets were compared with published measurements on 103 pairs, whatever face was measured, and the conduction offsets on 40, many of them derived from measured gaps. They were 0.91 and 0.93 eV off (root mean square). Half of the valence offsets were within 0.38 eV, but 19 missed by over 1 eV, and the worst by 3.9 eV. Sorted afterwards, those with a face that is said to be made neutral by a partly filled plane, or with a warning of a field, did no better than predicting no change, and those with a gap of over 6 eV were about 1.2 eV off. The work and the dipole are unchecked. About a fifth of the library was added after this comparison: most of its magnets, ordered alloys and semimetals, every crystal of over 24 atoms, and those with Pr, Nd or a noble gas.", "properties": {"valence offset": {"bar": "missed, with a mean error in a change of 0.92 eV, against a bar of 0.35 and 1.76 for predicting no change", "least_change_taken_as_resolved": "0.95 eV"}, "conduction offset": {"bar": "missed, with a mean error in a change of 0.70 eV, against a bar of 0.35 and 1.42 for predicting no change", "least_change_taken_as_resolved": "0.95 eV"}}}, "known_limit": "Our DFT code often warns that a k-mesh, which is shifted off Γ, lacks the crystal's symmetry. For 107 bulk crystals with that warning, the HSE06 gaps were within 0.1 eV of VASP's. Its effect on the slabs is untested.", "warnings": ["Nothing tests how far the two crystals would react in time, or whether this interface could be grown. Other faces, endings or oxygen contents can give very different values."], "caution": "Some of these results are doubtful; see the notes after them.", "substrate": {"formula": "CsS", "space_group": "Immm", "lattice_lengths_A": [5.132, 7.331, 8.886], "face": "(101)", "cells_in_the_ending": 1, "outer_planes_before_relaxing": "Cs, S₂ at 1.2 Å, Cs at 2.4 Å", "on_the_relaxed_bare_face": "each element's outermost atom lies at a depth of 0.0 Å for Cs and 1.1 Å for S", "hse06_gap_eV": 2.7, "r2scan_rvv10_gap_without_spin_orbit_coupling_eV": 1.91, "spin_orbit_coupling_included": true, "bare_ionisation_energy_eV": 3.15, "bare_electron_affinity_eV": 0.45}, "film": {"formula": "Bi2Te2S", "space_group": "R-3m", "lattice_lengths_A": [4.259, 4.259, 30.581], "face": "(0001)", "cells_in_the_ending": 1, "outer_planes_before_relaxing": "Te, Bi at 1.8 Å", "on_the_relaxed_bare_face": "each element's outermost atom lies at a depth of 0.0 Å for Te, 1.7 Å for Bi and 3.5 Å for S", "note": "The lattice lengths are the unstrained crystal's, and the bare levels the strained film's.", "hse06_gap_eV": 0.14, "r2scan_rvv10_gap_without_spin_orbit_coupling_eV": 0.61, "spin_orbit_coupling_included": true, "bare_ionisation_energy_eV": 5.37, "bare_electron_affinity_eV": 5.23}, "fit": "7 cells of Bi₂Te₂S(0001) on 3 of CsS(101), with [10-10] along [010], in 112.8 Å² and 165 atoms; the film is strained by +3.2% and −0.6% in the plane and −1.9% along its normal", "values": {"valence_offset_eV": null, "conduction_offset_eV": null, "work_of_separation_J_per_m2": 0.21, "shortest_distance_across_A": 3.82, "interface_dipole_eV": null, "alignment": null}, "standard_errors": {"valence_offset_eV": null, "conduction_offset_eV": null, "interface_dipole_eV": null}, "definitions": {"valence_offset_eV": "The film's valence edge less the substrate's.", "conduction_offset_eV": "The film's conduction edge less the substrate's.", "work_of_separation_J_per_m2": "The energy to part the interface into two relaxed slabs, with the film still strained.", "shortest_distance_across_A": "The shortest distance between an atom of the substrate and one of the film.", "interface_dipole_eV": "How far joining raises the film's levels against the substrate's, from where a common vacuum level puts them.", "standard_errors": "Rough allowances for tied endings, a field in a slab, charge in r²SCAN's bands or a semimetal's gap on the k-mesh. They aren't statistical, and leave out the method's own error."}, "search": ["the learned potential PET-MAD, with D3's dispersion, relaxed 32 placings, and has a work of separation of 0.29 J/m² for this one", "CsS ends, before relaxing and in one cell of its face, in Cs, S₂ at 1.2 Å, Cs at 2.4 Å", "Bi₂Te₂S ends, before relaxing and in one cell of its face, in Te, Bi at 1.8 Å"], "other_endings": [], "bonding": "shortest distance across 3.82 Å (Te–Cs, the film's atom first); contacts within 1.17 times their covalent radii and 0.7 Å of both atoms' shortest: Te–Cs 6.2 per nm² at 3.82–4.30 Å", "structure": {"cell_A": [[4.262, 5.965, 0.0], [-14.654, 5.965, 0.0], [0.0, 0.0, 64.0]], "symbols": "Cs S S Cs Cs S S Cs Cs S S Cs Cs S S Cs Cs S S Cs Cs S S Cs Cs S S Cs Cs S S Cs Cs S S Cs Cs S S Cs Cs S S Cs Cs S S Cs Cs S S Cs Cs S S Cs Cs S S Cs Te Bi S Bi Te Te Bi S Bi Te Te Bi S Bi Te Te Bi S Bi Te Te Bi S Bi Te Te Bi S Bi Te Te Bi S Bi Te Te Bi S Bi Te Te Bi S Bi Te Te Bi S Bi Te Te Bi S Bi Te Te Bi S Bi Te Te Bi S Bi Te Te Bi S Bi Te Te Bi S Bi Te Te Bi S Bi Te Te Bi S Bi Te Te Bi S Bi Te Te Bi S Bi Te Te Bi S Bi Te Te Bi S Bi Te", "substrate_atoms": 60, "positions_from_the_learned_potential_A": [[-8.72, 10.74, 6.87], [-6.88, 8.12, 7.99], [-5.64, 9.83, 7.98], [-3.74, 7.18, 9.14], [-6.65, 9.26, 11.24], [-4.75, 6.6, 12.42], [-3.52, 8.32, 12.42], [-9.96, 11.62, 13.6], [-4.56, 7.77, 15.69], [-8.96, 5.11, 16.87], [-7.74, 6.82, 16.87], [-7.88, 10.13, 18.04], [-2.48, 6.27, 20.13], [-8.92, 9.58, 21.31], [-11.96, 5.33, 21.31], [-5.77, 8.65, 22.51], [-8.68, 10.76, 24.67], [-6.75, 8.12, 25.72], [-5.54, 9.83, 25.7], [-3.7, 7.25, 27.04], [-0.37, 4.77, 6.87], [1.47, 2.15, 7.99], [2.7, 3.87, 7.98], [-10.05, 7.18, 9.14], [1.7, 3.3, 11.24], [-11.05, 6.6, 12.42], [-9.83, 8.32, 12.42], [-1.62, 5.66, 13.6], [-10.87, 7.77, 15.69], [3.65, 5.11, 16.87], [0.61, 0.86, 16.87], [0.47, 4.17, 18.04], [-8.78, 6.27, 20.13], [-0.57, 3.62, 21.31], [0.65, 5.33, 21.31], [-12.09, 8.63, 22.53], [-0.35, 4.74, 24.68], [-13.08, 8.08, 25.78], [-11.87, 9.79, 25.7], [-9.95, 7.28, 27.05], [-6.67, 4.77, 6.87], [-4.84, 2.15, 7.99], [-3.6, 3.87, 7.98], [-1.7, 1.22, 9.14], [-4.61, 3.3, 11.24], [1.56, 6.6, 12.42], [-1.48, 2.35, 12.42], [-7.92, 5.66, 13.6], [-2.52, 1.8, 15.69], [-2.66, 5.11, 16.87], [-1.43, 6.82, 16.87], [-5.83, 4.17, 18.04], [-0.43, 0.31, 20.13], [-6.87, 3.62, 21.31], [-5.65, 5.33, 21.31], [-3.74, 2.67, 22.53], [-6.62, 4.79, 24.67], [-4.76, 2.11, 25.75], [-3.5, 3.79, 25.75], [-1.74, 1.12, 27.08], [-5.32, 3.35, 57.13], [-2.5, 7.3, 55.38], [-0.0, 7.0, 53.66], [-5.36, 3.29, 51.97], [-2.54, 7.24, 50.22], [-0.01, 7.01, 47.14], [-1.45, 4.99, 45.39], [-2.52, 7.26, 43.68], [-0.02, 6.98, 41.97], [-1.46, 4.97, 40.22], [-2.51, 7.29, 37.14], [-0.03, 6.98, 35.39], [-1.47, 4.97, 33.66], [-2.55, 7.23, 31.99], [-0.07, 6.92, 30.2], [-8.89, 5.91, 57.13], [-6.08, 9.86, 55.38], [-7.84, 3.59, 53.66], [-8.94, 5.85, 51.97], [-6.12, 9.8, 50.22], [-7.85, 3.6, 47.14], [-5.03, 7.55, 45.39], [-6.1, 9.82, 43.68], [-7.86, 3.57, 41.97], [-5.04, 7.52, 40.22], [-6.09, 9.85, 37.14], [-7.87, 3.57, 35.39], [-5.02, 7.52, 33.67], [-6.12, 9.79, 31.98], [-7.92, 3.53, 30.23], [-4.97, 7.61, 57.13], [-6.42, 5.6, 55.38], [-3.92, 5.3, 53.66], [-5.02, 7.55, 51.97], [-6.46, 5.54, 50.22], [-3.93, 5.3, 47.14], [-5.37, 3.29, 45.39], [-6.44, 5.56, 43.68], [-3.94, 5.28, 41.97], [-5.38, 3.26, 40.22], [-6.43, 5.59, 37.14], [-3.95, 5.28, 35.39], [-5.38, 3.26, 33.68], [-6.47, 5.53, 31.98], [-3.99, 5.18, 30.25], [-12.47, 8.47, 57.13], [-13.92, 6.45, 55.38], [-11.42, 6.15, 53.66], [-12.52, 8.4, 51.97], [-13.96, 6.39, 50.22], [-11.43, 6.15, 47.14], [-8.6, 10.1, 45.39], [-13.94, 6.41, 43.68], [-11.44, 6.13, 41.97], [-8.62, 10.08, 40.22], [-13.93, 6.44, 37.14], [-11.45, 6.13, 35.39], [-8.62, 10.08, 33.67], [-13.98, 6.37, 31.99], [-11.51, 6.04, 30.26], [-8.55, 10.17, 57.13], [-10.0, 8.15, 55.38], [-7.5, 7.86, 53.66], [-8.6, 10.11, 51.97], [-10.04, 8.09, 50.22], [-7.51, 7.86, 47.14], [-8.95, 5.84, 45.39], [-10.02, 8.12, 43.68], [-7.52, 7.84, 41.97], [-8.96, 5.82, 40.22], [-10.01, 8.14, 37.14], [-7.53, 7.83, 35.39], [-8.98, 5.83, 33.66], [-10.04, 8.08, 31.98], [-7.54, 7.76, 30.21], [-1.4, 5.06, 57.13], [-2.84, 3.04, 55.38], [-0.34, 2.74, 53.66], [-1.44, 4.99, 51.97], [-2.88, 2.98, 50.22], [-0.35, 2.75, 47.14], [-1.79, 0.73, 45.39], [-2.86, 3.0, 43.68], [-0.36, 2.72, 41.97], [2.46, 6.67, 40.22], [-2.85, 3.03, 37.14], [-0.37, 2.72, 35.39], [2.46, 6.68, 33.68], [-2.88, 2.96, 32.0], [-0.4, 2.67, 30.26], [-1.74, 0.8, 57.13], [1.08, 4.74, 55.38], [-11.08, 10.41, 53.66], [-1.78, 0.73, 51.97], [1.04, 4.68, 50.22], [-11.08, 10.42, 47.14], [-12.52, 8.4, 45.39], [1.06, 4.71, 43.68], [-11.1, 10.39, 41.97], [-12.54, 8.38, 40.22], [1.07, 4.73, 37.14], [-11.1, 10.39, 35.39], [-12.53, 8.37, 33.66], [1.05, 4.7, 31.95], [-11.14, 10.33, 30.18]], "relaxed_positions_A": [[-8.72, 10.74, 6.87], [-6.88, 8.12, 7.99], [-5.64, 9.83, 7.98], [-3.74, 7.18, 9.14], [-6.65, 9.26, 11.24], [-4.75, 6.6, 12.42], [-3.52, 8.32, 12.42], [-9.96, 11.62, 13.6], [-4.56, 7.77, 15.69], [-8.96, 5.11, 16.87], [-7.74, 6.82, 16.87], [-7.88, 10.13, 18.04], [-2.48, 6.27, 20.13], [-8.92, 9.58, 21.31], [-11.96, 5.33, 21.31], [-5.78, 8.65, 22.49], [-8.69, 10.76, 24.63], [-6.75, 8.12, 25.75], [-5.54, 9.84, 25.73], [-3.68, 7.22, 26.97], [-0.37, 4.77, 6.87], [1.47, 2.15, 7.99], [2.7, 3.87, 7.98], [-10.05, 7.18, 9.14], [1.7, 3.3, 11.24], [-11.05, 6.6, 12.42], [-9.83, 8.32, 12.42], [-1.62, 5.66, 13.6], [-10.87, 7.77, 15.69], [3.65, 5.11, 16.87], [0.61, 0.86, 16.87], [0.47, 4.17, 18.04], [-8.78, 6.27, 20.13], [-0.57, 3.62, 21.31], [0.65, 5.33, 21.31], [-12.09, 8.63, 22.5], [-0.36, 4.75, 24.64], [-13.09, 8.08, 25.79], [-11.87, 9.79, 25.73], [-9.95, 7.25, 26.97], [-6.67, 4.77, 6.87], [-4.84, 2.15, 7.99], [-3.6, 3.87, 7.98], [-1.7, 1.22, 9.14], [-4.61, 3.3, 11.24], [1.56, 6.6, 12.42], [-1.48, 2.35, 12.42], [-7.92, 5.66, 13.6], [-2.52, 1.8, 15.69], [-2.66, 5.11, 16.87], [-1.43, 6.82, 16.87], [-5.83, 4.17, 18.04], [-0.43, 0.31, 20.13], [-6.87, 3.62, 21.31], [-5.65, 5.33, 21.31], [-3.74, 2.67, 22.51], [-6.63, 4.8, 24.63], [-4.76, 2.12, 25.76], [-3.51, 3.8, 25.77], [-1.72, 1.12, 27.01], [-5.3, 3.36, 57.11], [-2.48, 7.31, 55.37], [0.01, 7.01, 53.64], [-5.35, 3.3, 51.95], [-2.52, 7.25, 50.2], [0.01, 7.02, 47.12], [-1.43, 5.0, 45.37], [-2.51, 7.27, 43.66], [-0.0, 6.99, 41.95], [-1.44, 4.98, 40.2], [-2.49, 7.3, 37.12], [-0.01, 6.99, 35.37], [-1.46, 4.97, 33.64], [-2.56, 7.22, 31.96], [-0.08, 6.91, 30.2], [-8.88, 5.92, 57.11], [-6.06, 9.87, 55.37], [-7.83, 3.6, 53.64], [-8.92, 5.86, 51.95], [-6.1, 9.81, 50.2], [-7.83, 3.61, 47.12], [-5.01, 7.56, 45.37], [-6.09, 9.83, 43.66], [-7.84, 3.58, 41.95], [-5.02, 7.53, 40.2], [-6.07, 9.86, 37.12], [-7.85, 3.58, 35.37], [-5.03, 7.52, 33.64], [-6.13, 9.78, 31.97], [-7.93, 3.52, 30.22], [-4.96, 7.62, 57.11], [-6.4, 5.61, 55.37], [-3.91, 5.31, 53.64], [-5.0, 7.56, 51.95], [-6.44, 5.55, 50.2], [-3.91, 5.31, 47.12], [-5.35, 3.3, 45.37], [-6.43, 5.57, 43.66], [-3.92, 5.29, 41.95], [-5.36, 3.27, 40.2], [-6.41, 5.6, 37.12], [-3.93, 5.29, 35.37], [-5.38, 3.26, 33.65], [-6.47, 5.52, 31.97], [-4.01, 5.18, 30.23], [-12.46, 8.48, 57.11], [-13.9, 6.46, 55.37], [-11.41, 6.16, 53.64], [-12.5, 8.41, 51.95], [-13.94, 6.4, 50.2], [-11.41, 6.16, 47.12], [-8.59, 10.11, 45.37], [-13.93, 6.42, 43.66], [-11.42, 6.14, 41.95], [-8.6, 10.09, 40.2], [-13.91, 6.45, 37.12], [-11.43, 6.14, 35.37], [-8.62, 10.08, 33.64], [-13.98, 6.36, 31.97], [-11.52, 6.04, 30.24], [-8.54, 10.18, 57.11], [-9.98, 8.16, 55.37], [-7.49, 7.86, 53.64], [-8.58, 10.12, 51.95], [-10.02, 8.1, 50.2], [-7.49, 7.87, 47.12], [-8.93, 5.85, 45.37], [-10.01, 8.13, 43.66], [-7.5, 7.84, 41.95], [-8.94, 5.83, 40.2], [-9.99, 8.15, 37.12], [-7.51, 7.84, 35.37], [-8.97, 5.83, 33.64], [-10.04, 8.07, 31.96], [-7.56, 7.76, 30.2], [-1.38, 5.07, 57.11], [-2.83, 3.05, 55.37], [-0.33, 2.75, 53.64], [-1.43, 5.0, 51.95], [-2.86, 2.99, 50.2], [-0.33, 2.75, 47.12], [-1.78, 0.74, 45.37], [-2.85, 3.01, 43.66], [-0.35, 2.73, 41.95], [2.48, 6.68, 40.2], [-2.83, 3.04, 37.12], [-0.35, 2.73, 35.37], [2.46, 6.68, 33.65], [-2.88, 2.95, 31.97], [-0.4, 2.67, 30.24], [-1.72, 0.81, 57.11], [1.09, 4.75, 55.37], [-11.06, 10.42, 53.64], [-1.77, 0.74, 51.95], [1.06, 4.69, 50.2], [-11.07, 10.42, 47.12], [-12.51, 8.41, 45.37], [1.07, 4.72, 43.66], [-11.08, 10.4, 41.95], [-12.52, 8.39, 40.2], [1.09, 4.74, 37.12], [-11.09, 10.4, 35.37], [-12.53, 8.38, 33.65], [1.04, 4.69, 31.97], [-11.16, 10.32, 30.19]], "largest_force_eV_per_A": 0.041}, "notes_on_the_results": {"warnings": ["Spin–orbit coupling may close or invert Bi₂Te₂S's gap, so its edges may be out by a few tenths of an eV.", "The calculated cell of CsS differs in shape from its measured one by over 5%, so the fit and the strains may not be the real crystal's.", "The comparison with measurements had no search of the whole zone, and took every spin–orbit shift from r²SCAN, so it doesn't test how the edges of Bi₂Te₂S are found here."], "why_null": "Values of valence_offset_eV, conduction_offset_eV, interface_dipole_eV and alignment that aren't known to be sound are left out."}, "run_times": ["structure search with the learned potential PET-MAD and D3 (165 atoms): 228 s on 16 vCPUs (AMD EPYC).", "r²SCAN+rVV10 potentials and edges of a bulk crystal in our DFT code, 2 runs (4 to 5 atoms): 5 to 14 s each on 16 vCPUs (AMD EPYC).", "HSE06 band edges of a bulk crystal in our DFT code, 2 runs (4 to 5 atoms): 7 to 16 s each on 16 vCPUs (AMD EPYC).", "r²SCAN+rVV10 relaxation of a slab in our DFT code, 3 runs (60 to 165 atoms): 32 to 701 s each on 16 vCPUs (AMD EPYC).", "r²SCAN+rVV10 single point of a slab in our DFT code, 3 runs (60 to 165 atoms): 62 to 524 s each on 16 vCPUs (AMD EPYC).", "HSE06 band edges of CsS, at listed points and over the zone, in our DFT code (4 atoms): 16 s on 16 vCPUs (AMD EPYC).", "HSE06 band edges of Bi₂Te₂S, at listed points and over the zone, in our DFT code (5 atoms): 21 s on 16 vCPUs (Intel Xeon).", "HSE06 band edges of Bi₂Te₂S over the zone, without and with spin–orbit coupling, each started from r²SCAN, in our DFT code (5 atoms): 418 s on 16 vCPUs (Intel Xeon)."]}